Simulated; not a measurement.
{"formula": "Th2S3", "space_group": "Pnma", "property": "relaxed structure and ground state", "method": {"name": "LDA", "program": "dft", "in_general": "The crystal is relaxed with density functional theory in a plane-wave PAW code, using LDA, the local density approximation, with spin. DFT starts from a learned potential's guess (PET-MAD or PET-OMat) where that lies near the starting structure, and from the starting structure too where the guess goes far. A few collinear magnetic orders are tried wherever a moment survives, and the relaxation keeps the starting symmetry unless such an order lowers it. All this is at 0 K, for perfectly ordered crystals, without zero-point energy, spin–orbit coupling, a Hubbard U or long-range dispersion forces.", "caveats": ["Its PAW files were made for PBE, and in tests two programs' LDA formation energies typically differed by 0.01 eV per atom, and by 0.02 in oxides."]}, "notes": ["Thorium has no stable isotope, so this crystal is radioactive."], "structure": {"cell": {"a": 10.736, "b": 3.885, "c": 10.564}, "sites": [["Th", "4c", 0.0134, 0.25, 0.1847], ["Th", "4c", 0.196, 0.25, 0.5115], ["S", "4c", 0.1254, 0.25, 0.9438], ["S", "4c", 0.2743, 0.25, 0.2079], ["S", "4c", 0.449, 0.25, 0.8772]], "relaxed_in": "LDA", "starting_structure": "a calculated one from the Materials Project", "before_relaxation": {"space_group": "Pnma", "cell": {"a": 10.877, "b": 3.933, "c": 10.972}, "sites": [["Th", "4c", 0.0184, 0.25, 0.1841], ["Th", "4c", 0.1953, 0.25, 0.5145], ["S", "4c", 0.1241, 0.25, 0.9446], ["S", "4c", 0.2811, 0.25, 0.2023], ["S", "4c", 0.4469, 0.25, 0.8764]]}}, "values": {"volume_Å3_per_atom": 22.03, "density_g_per_cm3": 8.45, "formation_energy_eV_per_atom": -2.091, "band_gap_eV": 0.0, "magnetic_order": "none"}, "notes_on_the_results": {"notes": ["Relaxed Th₂S₃: space group Pnma, 20 atoms in the primitive cell, 22.03 Å³ per atom, 8.45 g/cm³", "Neighbours: Th1 has 7 S (2 at 2.80, 3 at 2.81 and 2 at 2.84 Å) and 6 Th at 3.88 to 4.11 Å. Th2 has 8 S (7 at 2.82 to 2.90 and 1 at 3.32 Å). S1 has 5 Th (2 at 2.80, 1 at 2.81 and 2 at 2.82 Å). S2 has 5 Th (2 at 2.81, 2 at 2.86 and 1 at 3.32 Å). S3 has 5 Th (2 at 2.84, 2 at 2.87 and 1 at 2.90 Å).", "Formation energy: −2.091 eV per atom, from fcc Th (space group Fm-3m) and orthorhombic S₈ (space group Fddd).", "Magnetism: no moments. No lower state came from starting with parallel or opposed spins.", "Band gap (LDA): none, so it is a metal. The density of states at the Fermi level, averaged over about 0.1 eV, is 0.66 per eV per atom."]}, "run_times": {"this_calculation": ["LDA single point, 8 runs (20 atoms): from 21 s (84 k-points, light settings) to 49 s (84 k-points, spin-polarised, light settings) on 4 vCPUs, summing to 4.5 min.", "LDA single point, 4 runs (20 atoms): from 8 s to 31 s (both of those: 84 k-points, spin-polarised, light settings) on 16 vCPUs, summing to 84 s.", "LDA relaxation (20 atoms, 90 k-points, 7 steps): 17 s on 16 vCPUs (AMD EPYC).", "LDA single point with band energies (20 atoms, 108 k-points, bands at 129 k-points): 41 s on 16 vCPUs (Intel Xeon).", "Together these used 56 vCPU-minutes."]}}